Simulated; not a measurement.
{"formula": "Na2PtCl2F4", "space_group": "C2/m", "property": "orbital make-up of the electronic states", "method": {"name": "r²SCAN, with Löwdin's projections of the states", "program": "our DFT code", "known_error": "In our tests on 61 crystals, our DFT code and VASP agreed within 0.05 eV on a centre and 1 point on a share nine times in ten, but another choice of orbitals often changes a share by 10 to 60% of itself, and typically moves a centre by 0.1 eV, or by 0.3 for an early metal's d and 0.7 for a metal's p."}, "notes": ["Our DFT code projects the states on free atoms' orbitals, made orthogonal by Löwdin's method, and our own script averages over energy, so counts and shares are approximate.", "A shell's centre is the mean energy of the middle 80% of its filled states, over all its element's atoms, and its marks are the means around their 10% and 90% points. Its count includes its share of the bonds, so a formally empty shell has one too.", "What a shell has below the lowest energy that is counted, as in the 2s bands of N, O and F, is left out, so its count can be short.", "Energies are from the valence-band top, and states are counted down to −12 eV. A shell may have gaps between its marks, so its centre is a mean and needn't be a level. Weight in a distant band can pull a mark far out, and the centre too.", "The shares of the highest filled and the lowest empty state are means over any states that are degenerate with them. Those within 0.3 eV can differ, since a flatter band nearby can outweigh that state.", "The rest of the states lies in shells that aren't named, such as most elements' outer s, or in no orbital, as between the atoms. Most metals' empty p shells aren't projected on, so their neighbours' counts and shares take in part of that weight.", "These states are calculated without spin–orbit coupling, which would split Pt 5d.", "The remaining notes are on the crystal's structure and ground state.", "In our tests on compounds of Rh, Ir, Pd, Pt or Au with oxygen or a halogen, the gap in r²SCAN was typically 30 to 50% narrower than HSE06's, which may itself be too wide."], "structure": {"cell": {"a": 10.523, "b": 5.574, "c": 6.57, "beta": 111.15}, "sites": [["Na", "4i", 0.2628, 0, 0.8305], ["Pt", "2a", 0, 0, 0], ["Cl", "4i", 0.1775, 0, 0.3328], ["F", "8j", 0.1015, 0.2395, 0.9034]], "relaxed_in": "r²SCAN", "starting_structure": "a calculated one from the Alexandria database"}, "values": {"filled_shells": {"Pt 5d": {"electrons_per_atom": 7.6, "centre_eV": -3.35, "lower_mark_eV": -6.1, "upper_mark_eV": -0.3}, "Cl 3p": {"electrons_per_atom": 5.4, "centre_eV": -1.74, "lower_mark_eV": -4.6, "upper_mark_eV": -0.3}, "F 2p": {"electrons_per_atom": 5.6, "centre_eV": -3.56, "lower_mark_eV": -5.8, "upper_mark_eV": -1.4}}, "shares_within_0.3_eV_of_the_valence_band_top_percent": {"Cl 3p": 56, "Pt 5d": 34, "F 2p": 9, "the rest": 1}, "shares_within_0.3_eV_of_the_conduction_band_bottom_percent": {"Pt 5d": 43, "Cl 3p": 37, "F 2p": 12, "the rest": 7}, "shares_of_the_highest_filled_state_percent": {"Cl 3p": 64, "Pt 5d": 30, "F 2p": 5, "the rest": 1}, "shares_of_the_lowest_empty_state_percent": {"Pt 5d": 41, "Cl 3p": 36, "F 2p": 11, "the rest": 12}}, "ground_state": {"method": "r²SCAN", "program": "our DFT code", "energy_above_hull_meV_per_atom": 46, "magnetic_order": "none"}, "run_times": {"this_property": ["Our DFT code, r²SCAN single point with density of states (9 atoms, 100 k-points, 1,296-point k-mesh for the density of states): 28 s on 16 vCPUs (Intel Xeon)."]}}